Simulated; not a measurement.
{"formula": "Sc6Sn2C", "space_group": "Fm-3m", "property": "surface energy and work function", "of": {"face": "(1 1 0)", "termination": "half a plane of Sc, with Sc2Sn2C at 1.58 Å beneath it as cut"}, "method": {"name": "r²SCAN on a slab", "program": "dft", "known_error": "In our r²SCAN tests on four faces of Fe and Ni, work functions were 0.25 to 1.0 eV too low, and Fe's mean surface energy matched measurement; other magnets' are untested."}, "notes": ["The slab was started in the crystal's magnetic order, and no other was tried at the face.", "The surface stress is rough: in our test on one face of a metal, it went from 0.8 to 1.9 N/m with the mesh and the thickness.", "The cut leaves half of one plane on each side, and a face that ends in a whole plane can have very different values.", "The cut breaks 20.7 Sc–Sc (3.24 Å) and 20.7 Sc–Sn (3.20 Å) bonds per nm², for the two new faces together.", "The slab is bare and stoichiometric. A learned potential (PET-OMat) chose its cut and starting positions, from which r²SCAN relaxed it. A reconstruction may have been missed, and no other thickness was tried.", "The values leave out spin–orbit coupling."], "caution": "The crystal's structure or ground state is in some doubt; see the notes after the results.", "values": {"surface_energy_J_per_m2": 1.31, "work_function_eV": 3.55, "tensile_surface_stress_averaged_over_directions_N_per_m": 1.1, "outer_atoms_move_out_from_slab_middle_A": {"Sc": -0.06}}, "structure": {"cell": {"a": 9.057}, "sites": [["Sc", "24e", 0.2469, 0, 0], ["Sn", "8c", 0.25, 0.25, 0.25], ["C", "4a", 0, 0, 0]], "relaxed_in": "r²SCAN", "starting_structure": "a calculated one from the Alexandria database", "slab": {"atoms": 36, "thickness_A": 12.8, "surface_cell": {"a": 6.4, "b": 9.06, "gamma": 90.0}}}, "ground_state": {"method": "r²SCAN", "program": "dft", "energy_above_hull_meV_per_atom": 39, "magnetic_order": "ferromagnetic"}, "notes_on_the_results": {"notes": ["The remaining notes are on the crystal's structure and ground state.", "DFT often gives a metal weak moments that the real one lacks, so this one's may not be real."]}, "run_times": {"this_property": ["The learned potential PET-OMat, first guess at the structure, which DFT may not use (9 atoms): 9 s on 4 vCPUs (AMD EPYC).", "The learned potential PET-OMat, screening and relaxations of candidate slabs, 3 runs (at most 96 atoms): from 26 s (1 face) to 53 s (7 faces) on 16 vCPUs (AMD EPYC), summing to 2.1 min.", "r²SCAN relaxation in a fixed cell, 3 runs (spin-polarised, cell with vacuum, 5 steps): from 31 s (18 atoms, 36 k-points) to 2.4 min (36 atoms, 24 k-points) on 16 vCPUs (Intel Xeon), summing to 5.0 min.", "r²SCAN single point, 6 runs (spin-polarised): from 30 s (18 atoms, 81 k-points, cell with vacuum) to 3.0 min (36 atoms, 54 k-points, cell with vacuum) on 16 vCPUs, summing to 9.8 min.", "Together these used 4.5 vCPU-hours.", "These runs were for 3 cuts of its faces together."]}}